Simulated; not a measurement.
{"formula": "Ti7Bi2", "space_group": "P-62m", "property": "a calculation that gave no result", "of": {"calculation": "magnetocrystalline anisotropy", "settings": {"functional": "r2SCAN", "self-consistent": false}}, "method": {"name": "magnetocrystalline anisotropy, for the crystal as relaxed in r²SCAN", "program": "dft"}, "caution": "The crystal's structure or ground state is in some doubt; see the notes after the results.", "structure": {"cell": {"a": 7.382, "c": 3.693}, "sites": [["Ti", "1a", 0, 0, 0], ["Ti", "3f", 0.384, 0, 0], ["Ti", "3g", 0.7621, 0, 0.5], ["Bi", "2d", "1/3", "2/3", 0.5]], "relaxed_in": "r²SCAN", "starting_structure": "a calculated one from the Open Quantum Materials Database"}, "ground_state": {"method": "r²SCAN", "program": "dft", "energy_above_hull_meV_per_atom": 90, "magnetic_order": "ferrimagnetic", "kind_of_order_is_decided_in_this_method": false}, "notes_on_the_results": {"notes": ["The anisotropy is not settled, since the spins' response to spin–orbit coupling comes out unstable. An unstable response may be the method's fault, or the calculated collinear order may be no minimum.", "The remaining notes are on the crystal's structure and ground state.", "DFT often gives a metal weak moments that the real one lacks, so this one's may not be real.", "In its magnetic order, a distortion shifts atoms by up to 0.02 Å, which is averaged out in the structure that is given."]}, "run_times": {"this_calculation": ["r²SCAN single point with force-theorem magnetic anisotropy, stopped by an error, 3 runs (9 atoms, 250 k-points, spin-polarised): 96 s to 2.7 min each on 16 vCPUs, summing to 6.1 min."]}}